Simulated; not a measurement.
{"formula": "ZrTi2Ni3PdAs4", "space_group": "Pm", "property": "plasma frequency and Fermi velocity", "method": {"name": "r²SCAN", "program": "The DFT code and BoltzTraP2 26.3.1", "known_error": "In our tests on 28 metals, its plasma frequencies missed the measured ones by 13% in the median and were mostly too high, most of all in the magnets Fe and FeSn, at 1.7 and 2.6 times the measured."}, "notes": ["BoltzTraP2 interpolated the bands from 2379 irreducible k-points. The sums over the Fermi surface are at 300 K, without spin–orbit coupling. The plasma frequency is Drude's, unscreened. All electrons are taken to have one mean free path λ, which isn't calculated. Correlations that make electrons heavier are left out."], "caution": "Some of these results are doubtful; see the notes after them.", "values": {"plasma_frequency_eV": 0.86, "rms_fermi_velocity_1e5_m_per_s": 1.85, "resistivity_times_mean_free_path_1e-16_ohm_m2": 134, "lowest_plasma_frequency_eV": 0.63, "highest_plasma_frequency_eV": 1.1, "resistivity_times_mean_free_path_along_best_axis_1e-16_ohm_m2": 87.4, "resistivity_times_mean_free_path_along_worst_axis_1e-16_ohm_m2": 217}, "structure": {"cell": {"a": 6.33, "b": 3.763, "c": 7.229, "beta": 89.84}, "sites": [["Zr", "1a", 0, 0, 0], ["Ti", "1b", 0.0678, 0.5, 0.6146], ["Ti", "1b", 0.5521, 0.5, 0.4987], ["Ni", "1a", 0.3766, 0, 0.7428], ["Ni", "1a", 0.9115, 0, 0.3691], ["Ni", "1b", 0.1585, 0.5, 0.2543], ["Pd", "1b", 0.6735, 0.5, 0.8788], ["As", "1a", 0.2869, 0, 0.4173], ["As", "1a", 0.7767, 0, 0.667], ["As", "1b", 0.2881, 0.5, 0.9297], ["As", "1b", 0.7691, 0.5, 0.2117]], "relaxed_in": "r²SCAN", "starting_structure": "a calculated one from the Open Quantum Materials Database"}, "ground_state": {"method": "r²SCAN", "program": "dft", "energy_above_hull_meV_per_atom": 23, "magnetic_order": "none"}, "notes_on_the_results": {"notes": ["The plasma frequency is 1.10 eV along b, 0.79 at 9° from [10−1] and 0.63 at 17° from [101], with a root mean square of 0.86. On their own k-mesh, these sums have 0.13 states per eV and atom at the Fermi level.", "The resistivity times λ is 87.4 × 10⁻¹⁶ Ω m² along b, 157 at 13° from [10−1] and 217 at 20° from [101], with a harmonic mean of 134.", "In this method it has few carriers, whose number rests on a slight overlap of the bands, so these figures are only rough."]}, "run_times": {"this_property": ["r²SCAN single point with band energies, 8 runs (11 atoms, 270 k-points): from 16 s (bands at 124 k-points) to 55 s (bands at 1,190 k-points) on 16 vCPUs (AMD EPYC), summing to 4.9 min.", "BoltzTraP2, band interpolation and Boltzmann transport, 4 runs (11 atoms, 4 bands): from 3 s (124 irreducible k-points) to 26 s (2,379 irreducible k-points) on 4 vCPUs (AMD EPYC), summing to 36 s.", "Together these used 81 vCPU-minutes."]}}